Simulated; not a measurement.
{"formula": "BaCe(PO4)2", "space_group": "C2/c", "property": "refractive index and optical absorption", "method": {"name": "r²SCAN by independent particles, moved to HSE06's gap, without excitons, local fields, phonons or spin–orbit coupling", "program": "dft", "known_error": "In our tests on 54 crystals with direct gaps over 1.2 eV, it missed the refractive index measured below the gap by 3% on average, while Abbe numbers were about a quarter too high, and absorption near the edge was often only half the measured."}, "notes": ["Local fields, which are strong in a molecule or a molecular ion, would lower the index most along its bonds, and can halve the birefringence. r²SCAN misplaces the f levels of Ce, so the transitions from or to them are unreliable.", "The onsets share the error of HSE06's gap. In our three tests on gaps that end in an empty f level, HSE06 without spin–orbit coupling lay 0 to 1.1 eV above the measured optical gap.", "The remaining notes are on the crystal's structure and ground state.", "The gap in r²SCAN is typically 20 to 30% too narrow, by our tests."], "caution": "Some of these results are doubtful; see the notes after them.", "values": {"refractive_index_at_long_wavelengths": 1.91, "electronic_permittivity": 3.64, "refractive_index_at_589_nm": 2.0, "refractive_index_at_589_nm_by_polarisation": {"nearly perpendicular to the bc plane": 1.91, "at 3° from c": 2.02, "along b": 2.06}, "birefringence_at_long_wavelengths": 0.105, "birefringence_at_589_nm": 0.148, "abbe_number": 11, "onset_of_direct_absorption_at_1_per_μm_eV": 3.19, "onset_above_band_gap_eV": 0.08, "onset_of_direct_absorption_at_10_per_μm_eV": 3.35, "direct_absorption_at_589_nm_per_μm": 0, "efficiency_of_an_ideal_solar_cell_0.5_μm_thick_by_direct_absorption_percent": 2.9}, "structure": {"cell": {"a": 12.681, "b": 5.389, "c": 9.484, "beta": 102.26}, "sites": [["Ba", "4c", 0.25, 0.25, 0], ["Ce", "4e", 0, 0.175, 0.25], ["P", "8f", 0.0892, 0.2647, 0.6098], ["O", "8f", 0.0294, 0.1845, 0.9093], ["O", "8f", 0.108, 0.479, 0.1816], ["O", "8f", 0.1238, 0.2803, 0.4637], ["O", "8f", 0.1533, 0.0582, 0.7044]], "relaxed_in": "r²SCAN", "starting_structure": "a guess, made by putting other elements into another crystal's structure, and relaxing or resizing it with learned potentials"}, "ground_state": {"method": "r²SCAN", "program": "dft", "energy_above_hull_meV_per_atom": 0, "magnetic_order": "none"}, "notes_on_the_results": {"notes": ["Every transition is moved up by 1.37 eV, which makes the least direct gap 3.11 eV, as in HSE06. That is also its band gap.", "The transition across r²SCAN's least direct gap, at Γ, is forbidden or nearly so: its Kane energy 2|p|²/m is under 0.01 eV. No transition at that point up to 3.0 eV higher has a mean Kane energy of 1 eV.", "Some polarisation reaches 1 per μm at 3.14 eV, and at 3.29 eV all of them do, a spread of 0.15 eV. The first polarisation lies along b and the last at 46° from a, 90° apart.", "Up to 10 eV, the mean ε₂, smoothed by 0.1 eV, has peaks of 4.6 at 3.7 eV, 1.1 at 4.9 eV and 0.91 at 8.5 eV.", "Sunlight (AM1.5G) offers 1.3 mA/cm² above the band gap of 3.11 eV, of which a film 500 nm thick on a mirror, with no reflection at its front, absorbs 1.1. With only the radiative loss of a perfect absorber with that gap, a film's efficiency would be 2.9%.", "Spin–orbit coupling, which is left out, narrows the least direct gap by 0.13 eV, and may move the onsets by as much."]}, "run_times": {"this_property": ["HSE06 single point with band energies (24 atoms, 30 k-points, bands at 5 k-points): 4.3 min on 16 vCPUs (Intel Xeon).", "r²SCAN single point with independent-particle optics (24 atoms, 60 k-points, 184 bands, k·p interpolation between the k-points): 3.0 min on 4 vCPUs (Intel Xeon).", "r²SCAN single point with independent-particle optics (24 atoms, 60 k-points, 1 k-point for the optics, 68 empty bands): 63 s on 4 vCPUs (Intel Xeon).", "Together these used 85 vCPU-minutes."]}}